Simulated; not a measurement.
{"formula": "Au2NiAl", "space_group": "P4mm", "property": "electric field gradients and quadrupole couplings", "method": {"name": "r²SCAN", "program": "our DFT code", "known_error": "In our tests on 74 crystals, 83 quadrupole couplings of various elements lay typically 10% from the measured ones, and within 25% four times in five, though small ones can be far off."}, "notes": ["The gradients are for atoms at rest. Vzz is the tensor's principal value of largest size. A coupling is the size of eQVzz/h, for the isotope's tabulated quadrupole moment Q (Stone, IAEA, INDC(NDS)-0833, 2021). A site's number counts its element's sites in the structure's order. The gradients are calculated with harder PAW data than usual, which can change the gradients at elements other than Au by about a tenth.", "Spin–orbit coupling is left out, which can move the gradients at and beside Au. In our tests it moved some heavy elements' by next to nothing, and Bi's in Bi₂Se₃ by over half.", "The gradient at Ni is less sure than the known error says. In our repeats of gradients over 0.3 × 10²¹ V/m² that passed our other checks, our DFT code's and VASP's sizes differed by over a quarter at 17 of 48 sites of Ni and 12 of 44 of Ir, against 4% of all others."], "caution": "Some of these results are doubtful; see the notes after them.", "structure": {"cell": {"a": 2.993, "c": 6.568}, "sites": [["Au", "1a", 0, 0, 0], ["Au", "1b", 0.5, 0.5, 0.3124], ["Ni", "1a", 0, 0, 0.5641], ["Al", "1b", 0.5, 0.5, 0.7453]], "relaxed_in": "r²SCAN", "starting_structure": "a calculated one from the Alexandria database"}, "values": {"sites": {"Ni": {"Vzz_1e21_V_per_m2": -0.6, "asymmetry": 0.0, "isotope": "61Ni", "quadrupole_coupling_size_MHz": 2.35, "highest_NQR_line_MHz": 1.18}, "Al": {"Vzz_1e21_V_per_m2": 0.83, "asymmetry": 0.0, "isotope": "27Al", "quadrupole_coupling_size_MHz": 2.94, "highest_NQR_line_MHz": 0.883}}}, "ground_state": {"method": "r²SCAN", "program": "our DFT code", "energy_above_hull_meV_per_atom": 62, "magnetic_order": "none"}, "notes_on_the_results": {"notes": ["At Au2, a coarser mesh of k-points changes the gradient by 14%.", "By Löwdin's projections, Au1's d orbitals hold 9.66 electrons, and dxy + dx²−y² − (dxz + dyz)/2 − dz² is +0.01, with z along the axis of Vzz; Au2's d orbitals hold 9.74 electrons, and dxy + dx²−y² − (dxz + dyz)/2 − dz² is +0.04, with z along the axis of Vzz. These counts move charge from anions to cations, so they compare only between sites with like neighbours, and to about 0.03 electron. A positive imbalance makes Vzz more positive, but uneven p orbitals, which aren't counted, often outweigh it.", "At Ni and Al, a coarser mesh of k-points may change the gradient by up to a quarter, or by 0.04 × 10²¹ V/m² where it is small."]}, "run_times": {"this_property": ["Our DFT code, r²SCAN single point with electric field gradients (4 atoms, 16,224 k-points, 800 eV cutoff): 74 s on 16 vCPUs (AMD EPYC).", "Our DFT code, r²SCAN single point with electric field gradients (4 atoms, 6,498 k-points, 800 eV cutoff): 1.9 min on 4 vCPUs (AMD EPYC).", "Our DFT code, r²SCAN single point (4 atoms, 3,388 k-points): 29 s on 4 vCPUs (AMD EPYC).", "Together these used 29 vCPU-minutes."]}}